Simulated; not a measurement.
{"formula": "Cs2MgPo2", "space_group": "Ibam", "property": "refractive index and optical absorption", "method": {"name": "r²SCAN+rVV10 by independent particles, moved to HSE06's gap, without excitons, local fields, phonons or spin–orbit coupling", "program": "dft", "known_error": "In our tests on 54 crystals with direct gaps over 1.2 eV, it missed the refractive index measured below the gap by 3% on average, while Abbe numbers were about a quarter too high, and absorption near the edge was often only half the measured."}, "notes": ["If p, d or f levels of Po form a band edge, spin–orbit coupling mixes them, which can brighten a weak or forbidden transition, though not one that parity forbids.", "The onsets share the error of HSE06's gap. We have no test against measurement on compounds of Po or At, and in our tests on 56 of Tl, Pb or Bi, HSE06 without spin–orbit coupling missed the measured gap by 0.5 eV on average, and was usually too wide.", "The remaining notes are on the crystal's structure and ground state.", "Nearly all the compounds of Po from which the hull is built are copies of like elements' compounds, so a missing competing phase is likelier than usual.", "Without spin–orbit coupling, the gap in r²SCAN+rVV10 of a compound of Pb, Bi or Po can be far wider than the real one, as it is in PbTe and Bi₂Te₃.", "With spin–orbit coupling a gap in r²SCAN+rVV10 is usually too narrow, so it needn't be nearer the real one than the gap without."], "caution": "Some of these results are doubtful; see the notes after them.", "values": {"refractive_index_at_long_wavelengths": 2.19, "electronic_permittivity": 4.8, "refractive_index_at_589_nm": 2.38, "refractive_index_at_589_nm_by_polarisation": {"along a": 2.35, "along b": 2.36, "along c": 2.43}, "birefringence_at_long_wavelengths": 0.061, "birefringence_at_589_nm": 0.084, "abbe_number": null, "onset_of_direct_absorption_at_1_per_μm_eV": 2.62, "onset_above_band_gap_eV": 0.33, "onset_of_direct_absorption_at_10_per_μm_eV": 3.34, "direct_absorption_at_589_nm_per_μm": 0, "efficiency_of_an_ideal_solar_cell_0.5_μm_thick_by_direct_absorption_percent": 8.8}, "structure": {"cell": {"a": 8.124, "b": 15.602, "c": 7.422}, "sites": [["Cs", "8j", 0.1697, 0.3551, 0], ["Mg", "4a", 0, 0, 0.25], ["Po", "8j", 0.1889, 0.1039, 0]], "relaxed_in": "r²SCAN+rVV10", "starting_structure": "a guess, made by putting other elements into another crystal's structure, with its cell estimated from like compounds, by learned potentials and a fit to DFT's volumes"}, "ground_state": {"method": "r²SCAN+rVV10", "program": "dft", "energy_above_hull_meV_per_atom": 0, "magnetic_order": "none"}, "notes_on_the_results": {"notes": ["Every transition is moved up by 0.29 eV, which makes the least direct gap 2.55 eV, as in HSE06. The band gap in HSE06 is 2.29 eV, and without phonons nothing is absorbed between the two.", "The transition across r²SCAN+rVV10's least direct gap, at Γ, is forbidden or nearly so: its Kane energy 2|p|²/m is under 0.01 eV. The first transition at that point whose mean Kane energy is 1 eV or more lies 0.06 eV higher.", "The polarisations' onsets lie close together: their spread, from where one reaches 1 per μm to where all do, is 0.03 eV.", "Up to 10 eV, the mean ε₂, smoothed by 0.1 eV, has a peak of 9.4 at 4.8 eV.", "The mean index rises by 0.2222 from 656 to 486 nm, for an Abbe number of 6.2, which doesn't count, since the crystal absorbs at or near those wavelengths.", "Sunlight (AM1.5G) offers 9.1 mA/cm² above the band gap of 2.29 eV, of which a film 500 nm thick on a mirror, with no reflection at its front, absorbs 4.8 by direct transitions. With only the radiative loss of a perfect absorber with that gap, a film's efficiency would be 8.8%.", "Spin–orbit coupling, which is left out, narrows the least direct gap by 0.72 eV, and may move the onsets by as much. The absorption at 589 nm could then be much stronger. A solar cell's efficiency could be far from this one."]}, "run_times": {"this_property": ["HSE06 single point with band energies (10 atoms, 3×3×3 k-mesh, bands at 5 k-points): 35 s on 16 vCPUs (Intel Xeon).", "r²SCAN+rVV10 single point with independent-particle optics, 2 runs (10 atoms, 36 k-points): 72 s (1 k-point for the optics, 24 empty bands) and 12 min (77 empty bands, k·p interpolation between the k-points) on 4 vCPUs (Intel Xeon).", "Together these used 64 vCPU-minutes."]}}